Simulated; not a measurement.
{"formula": "In2AlMoO6", "space_group": "R3", "property": "lattice thermal conductivity", "of": {"temperature_K": 600}, "method": {"name": "the phonons' Boltzmann equation with three-phonon, four-phonon and isotope scattering but none by spins, and wave-like tunnelling between branches, on forces from r²SCAN+U", "program": "Our DFT code, phono3py 4.13 and FourPhonon 1.3, with our own scripts for the force constants", "known_error": "In our test of r²SCAN near 300 K on 44 crystals that are bonded in three dimensions, it lay typically 13% above single crystals' measured values and 50% above polycrystals', and one in ten was off by a factor of 2. None of those was a metal or a magnet, or held hydrogen."}, "notes": ["In and Al are ordered here on sites with like surroundings, over which a real sample may mix them at random. The conductivity is the ordered model's. Scattering by disorder is left out, so the disordered alloy's may be several times lower, above all where it mixes unlike masses.", "The conductivity is a mean over directions, for the perfect lattice as it is at 0 K, whether or not that survives to this temperature.", "The force constants were fitted to the forces in 70 randomly displaced supercells, with Born charges found by perturbation theory in our DFT code with PBEsol+U, on the crystal as relaxed in that, with a U of 4.38 eV on Mo.", "The strongest bonds set the cubic forces' share, which says little of a loosely held atom.", "The carriers' medians are weighted by the heat that each mode carries, and that of the free path needn't be the product of the other two. These medians follow whichever modes still carry the heat, so more scattering can raise them.", "Branches are counted from the lowest at each wavevector.", "The phonons' mesh has 1,089 wavevectors, and a listed mode's share of the heat is that of all its equivalent wavevectors together. The modes nearest Γ also stand for the longer waves that the mesh misses, so their shares, and those of the lowest frequencies, depend on the mesh.", "Tunnelling between branches is in the conductivity, and is left out of the shares of the heat and of the medians.", "An element's sites are numbered in the order in which the structure lists them.", "The heat capacity and the diffusivity too are the vibrations' alone.", "Wavevectors q are in the reciprocal axes of the conventional cell.", "The remaining notes are on the crystal's structure and ground state.", "In r²SCAN+U, our DFT code puts Mo₂O₃, of which our lists have no measured sample, 0.2 eV per Mo below a mixture of Mo and MoO₂, with the metal at its fitted energy. VASP, whose U acts on other orbitals, puts it 0.1 eV above. So the energy of a reaction in which trivalent Mo changes its valence is unsure by a few tenths of an eV per Mo, which can bear on the energy above the hull.", "The gap in r²SCAN+U may be too narrow, but a U on Mo or W can also open a gap in a crystal that is really a metal.", "r²SCAN+U can choose the wrong magnetic order, or give one to a crystal that really has none."], "structure": {"cell": {"a": 5.308, "c": 13.938}, "sites": [["In", "3a", 0, 0, 0], ["In", "3a", 0, 0, 0.4982], ["Al", "3a", 0, 0, 0.7118], ["Mo", "3a", 0, 0, 0.2131], ["O", "9b", 0.0024, 0.3778, 0.4466], ["O", "9b", 0.061, 0.6882, 0.2873]], "relaxed_in": "r²SCAN+U (U = 2.7 eV on Mo)", "starting_structure": "a calculated one from the Alexandria database"}, "values": {"conductivity_W_per_m_K": 5.2, "conductivity_by_axis_W_per_m_K": {"a": 5.4, "b": 5.4, "c": 4.8}, "isotopically_pure_conductivity_W_per_m_K": 5.3, "conductivity_in_100_nm_grains_W_per_m_K": 3.6, "conductivity_by_axis_within_one_100_nm_grain_W_per_m_K": {"a": 3.7, "b": 3.7, "c": 3.4}, "frequency_below_which_heat_is_carried_in_100_nm_grains_cm-1": {"50%": 81, "90%": 167}, "percent_of_heat_by_the_lowest_three_branches_in_100_nm_grains": 85, "lattice_thermal_diffusivity_mm2_per_s": 1.6, "isochoric_heat_capacity_MJ_per_m3_K": 3.38, "heat_carriers": {"median_free_path_nm": 41, "median_speed_km_per_s": 3.6, "median_lifetime_ps": 9.3, "percent_of_heat_capacity_that_carries_half_the_heat": 0.44}, "frequency_below_which_heat_is_carried_cm-1": {"50%": 68, "90%": 128}, "percent_of_heat_by_frequency_cm-1": {"0 to 50": 36, "50 to 75": 22, "75 to 100": 21, "100 to 125": 11, "125 to 150": 3, "150 to 175": 2, "175 to 200": 0, "200 to 225": 2, "over 225": 4}, "percent_of_heat_by_branch": {"1": 24, "2": 33, "3": 33, "4": 1, "5": 1, "6": 1, "7 to 30": 6}, "modes_that_carry_the_most_heat": [{"branch": 3, "at": "q = (1/11, 0, 0)", "equivalent_wavevectors": 6, "frequency_cm-1": 47, "speed_km_per_s": 7.0, "lifetime_ps": 30, "percent_of_heat": 10.0}, {"branch": 2, "at": "q = (1/11, 0, 0)", "equivalent_wavevectors": 6, "frequency_cm-1": 28, "speed_km_per_s": 4.1, "lifetime_ps": 41, "percent_of_heat": 4.6}, {"branch": 3, "at": "q = (0, 0, 1/3)", "equivalent_wavevectors": 2, "frequency_cm-1": 49, "speed_km_per_s": 5.9, "lifetime_ps": 35, "percent_of_heat": 3.9}, {"branch": 3, "at": "q = (1/11, 0, 1/3)", "equivalent_wavevectors": 6, "frequency_cm-1": 69, "speed_km_per_s": 6.4, "lifetime_ps": 11, "percent_of_heat": 3.1}, {"branch": 2, "at": "q = (0, 1/11, 1/3)", "equivalent_wavevectors": 6, "frequency_cm-1": 39, "speed_km_per_s": 4.1, "lifetime_ps": 27, "percent_of_heat": 3.1}, {"branch": 3, "at": "q = (1/11, 1/11, 0)", "equivalent_wavevectors": 6, "frequency_cm-1": 81, "speed_km_per_s": 6.7, "lifetime_ps": 11, "percent_of_heat": 2.8}, {"branch": 3, "at": "q = (0, 1/11, 1/3)", "equivalent_wavevectors": 6, "frequency_cm-1": 68, "speed_km_per_s": 6.4, "lifetime_ps": 8.2, "percent_of_heat": 2.3}, {"branch": 1, "at": "q = (0, 1/11, 1/3)", "equivalent_wavevectors": 6, "frequency_cm-1": 34, "speed_km_per_s": 3.3, "lifetime_ps": 28, "percent_of_heat": 2.1}], "heat_capacity_weighted_anharmonic_linewidth_percent_of_frequency": 3.5, "cubic_forces_at_classical_thermal_displacements_percent_of_harmonic": 20, "four_phonon_percent_of_heat_carrying_phonons_scattering": 6, "tunnelling_percent_of_conductivity": 9}, "ground_state": {"method": "r²SCAN+U", "program": "our DFT code", "energy_above_hull_meV_per_atom": 61, "magnetic_order": "antiferromagnetic"}, "notes_on_the_results": {"notes": ["The forces are those of the antiferromagnetic state that was calculated, at 0 K. Its spins then have less symmetry than the crystal, so the fit averages the force constants over their domains, and misses the harmonic forces by 0.5%. Heat that the spins carry is left out, and so is their scattering of phonons. That scattering would lower the lattice's part, above all where the spins are disordered. In our test at 300 K, MnF₂, MnO and MnTe, and NiO and Fe₂O₃ with a U, came out at 0.7 to 1.4 times their measured conductivities, but Cr₂O₃ at 3.4 times.", "The conductivity would be 6% higher without four-phonon scattering, and unchanged in the relaxation-time approximation.", "Our own correction for the longest sound waves, which phono3py's mesh samples poorly, gives 14% of the conductivity.", "The grains' walls are taken to scatter every phonon. The conductivity in grains includes 0.46 W/(m K) of tunnelling, which was calculated again with the walls' scattering added to the modes' widths. The values by axis within one grain include tunnelling.", "Tunnelling isn't calculated again for the mean values without four-phonon scattering and with one isotope of each element, but is held at 0.46 W/(m K).", "By the fitted force constants, the lowest optical mode at Γ is 144 cm⁻¹, moving the atoms mostly along c, with 87% of its kinetic energy on In (54% on In2 and 33% on In1); and the lowest mode of the waves that double the cell, at q = (0, 1/2, 1), is 101 cm⁻¹, moving the atoms mostly along c, with 73% of its kinetic energy on In (50% on In1 and 23% on In2), 14% on Mo and 11% on O. A mode can be low because its atoms are heavy, so these shares needn't show which atom is held most loosely.", "A separate calculation of its harmonic spectrum, by frozen waves, found no imaginary mode at its own wavevectors."]}, "run_times": {"this_property": ["Drawing of randomly displaced supercells: 2 s on 4 vCPUs (AMD EPYC).", "Our DFT code, r²SCAN+U single point, 74 runs (spin-polarised): from 10 s (60 atoms, 2×2×2 k-mesh) to 2.2 min (100 atoms, 2×2×2 k-mesh) on 16 vCPUs, summing to 53 min.", "Our DFT code, PBEsol+U single point (20 atoms, 48 k-points, spin-polarised): 34 s on 4 vCPUs (Intel Xeon).", "Our DFT code, PBEsol+U single point (20 atoms, 196 k-points, spin-polarised): 18 s on 16 vCPUs (AMD EPYC).", "Our DFT code, PBEsol+U relaxation (20 atoms, 48 k-points, spin-polarised, 5 steps): 8 s on 16 vCPUs (AMD EPYC).", "Our DFT code, PBEsol+U single point with band energies, 2 runs (20 atoms, 196 k-points, spin-polarised): 36 s (bands at 133 k-points) and 45 s (bands at 14 k-points) on 16 vCPUs.", "Our DFT code, PBEsol+U DFPT permittivity and Born charges with their ground state (20 atoms, 75 k-points, further k-points of its own for the field's response, spin-polarised): 77 s on 16 vCPUs (AMD EPYC).", "phono3py and FourPhonon, phonon Boltzmann transport with three-phonon scattering and randomly sampled four-phonon processes, after a fit of force constants to given forces (10 atoms, 1,089 three-phonon q-points): 3.3 min on 16 vCPUs (Intel Xeon).", "Together these used 16 vCPU-hours."]}}